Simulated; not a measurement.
{"formula": "Rb6H4S", "space_group": "Cmcm", "property": "spin–orbit splittings at the band edges", "method": {"name": "r²SCAN with spin–orbit coupling", "program": "dft", "known_error": "In our tests on 11 semiconductors with no atom heavier than tellurium, r²SCAN's split-off energies were typically 5% under the measured ones (in Carrier and Wei, arXiv:cond-mat/0403409), while its gaps are usually too narrow, and its spin splittings have had only one test against measurement (Sakano et al., arXiv:1205.3005)."}, "notes": ["The bands, and so the gap, were made self-consistent with spin–orbit coupling, with no atom moved.", "The crystal has an inversion, which with time reversal keeps every level twofold, so no band's spins are split.", "Coordinates of k are in the reciprocal axes of the conventional cell.", "The remaining notes are on the crystal's structure and ground state.", "The gap in r²SCAN+rVV10 is typically 20 to 30% too narrow, by our tests."], "structure": {"cell": {"a": 4.424, "b": 13.7, "c": 21.076}, "sites": [["Rb", "4a", 0, 0, 0], ["Rb", "4c", 0, 0.1711, 0.25], ["Rb", "8f", 0, 0.2688, 0.5884], ["Rb", "8f", 0, 0.4496, 0.1612], ["H", "8f", 0, 0.0928, 0.1241], ["H", "8f", 0, 0.3617, 0.0393], ["S", "4c", 0, 0.8369, 0.25]], "relaxed_in": "r²SCAN+rVV10", "starting_structure": "a calculated one from the Alexandria database"}, "values": {"r²SCAN_gap_without_the_coupling_eV": 2.84, "r²SCAN_gap_with_the_coupling_eV": 2.84, "valence_top_at": "zone-boundary point k = (0, 1, 0)", "conduction_bottom_at": "Γ", "valence_spin_splitting_meV": 0, "valence_spin_splitting_coefficient_α_eV_Å": 0, "conduction_spin_splitting_meV": 0, "conduction_spin_splitting_coefficient_α_eV_Å": 0}, "ground_state": {"method": "r²SCAN+rVV10", "program": "dft", "energy_above_hull_meV_per_atom": 26, "magnetic_order": "none"}, "notes_on_the_results": {"notes": ["Without the coupling, neither edge is a threefold level that lies clear of the other bands, so no split-off energy is given."]}, "run_times": {"this_property": ["r²SCAN single point (22 atoms, 20 k-points): 19 s on 4 vCPUs (Intel Xeon).", "r²SCAN single point (22 atoms, 96 k-points): 14 s on 16 vCPUs (Intel Xeon).", "r²SCAN single point with band energies, 2 runs (22 atoms, 20 k-points): 10 s (bands at 19 k-points) and 17 s (bands at 43 k-points) on 16 vCPUs (Intel Xeon).", "r²SCAN+SOC single point with band energies (22 atoms, 20 k-points, with a search for the band edges over many further k-points): 47 s on 16 vCPUs (Intel Xeon).", "Together these used 25 vCPU-minutes."]}}